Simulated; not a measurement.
{"title": "On fluorinated monoclinic HfO₂(-111), with 18.3 F per nm², BCl₃ hands one Cl to one Hf atom, and leaves with one of the surface's halogen atoms", "sort": "barrier of a ligand exchange", "process": "A model of a step in thermal atomic layer etching. Materials and reagents are varied systematically, so this pair needn't be a known or workable etch.", "equation": "F* + BCl₃ → Cl* + BFCl₂", "notation": "A star marks what is bound to the surface. Each gas is the one written molecule, though some would condense or form dimers, as those of Al and Ga do strongly.", "surface": "fluorinated monoclinic HfO₂(-111), with 18.3 F per nm². The reacting atom is one of the top Hf atoms, chosen for its bonds to F. It starts with 5 F and 3 O as neighbours, of which 1 F is terminal. Only paths that hand the ligand to that atom were searched.", "series": [{"series": "On fluorides and fluorinated surfaces, BCl₃ hands one Cl to a metal atom, and leaves with one of the surface's halogen atoms", "what_changes": "the surface", "here": "fluorinated monoclinic HfO₂(-111), with 18.3 F per nm²"}, {"series": "On fluorinated monoclinic HfO₂(-111), with 18.3 F per nm², a reagent hands one Cl to one Hf atom, and leaves with one of the surface's halogen atoms", "what_changes": "the reagent", "here": "BCl₃"}, {"series": "On fluorinated monoclinic HfO₂(-111), with 18.3 F per nm², MCl₃ hands one Cl to one Hf atom, and leaves with one of the surface's halogen atoms", "what_changes": "the central atom M", "here": "B"}, {"series": "On fluorinated monoclinic HfO₂(-111), with 18.3 F per nm², a compound of B hands one Cl to one Hf atom, and leaves with one of the surface's halogen atoms", "what_changes": "the ligands that stay", "here": "BCl₃"}, {"series": "On fluorinated monoclinic HfO₂(-111), with 18.3 F per nm², BCl₃ hands one Cl after another to one Hf atom", "what_changes": "the number that the atom has already", "here": 0}, {"series": "On fluorinated monoclinic HfO₂(-111), with 18.3 F per nm², BL₃ hands one L to one Hf atom, and leaves with one of the surface's halogen atoms", "what_changes": "the ligand L", "here": "Cl"}], "method": {"slab": "The slab was cut from the bulk crystal, with 3 trilayers, of which the lowest is held. Some of the top layer's O were each exchanged for two F, at places that were sought with the learned potential PET-MAD and ranked in r²SCAN+rVV10. That layer is an oxyfluoride, with about a quarter of the F below the surface. Its back has the same ending, which is held too. For this record DFT relaxed all but the 48 held atoms of the slab's 132 (Hf₃₆O₄₈F₄₈), in a periodic cell of 11.87 by 12.09 Å at 114° (1.31 nm²) that is 27.5 Å high.", "dft": "Plane-wave PAW DFT, with a cutoff of 570 eV (around which the plane waves fade out), the Γ point alone, Gaussian smearing of 0.02 eV and a dipole correction. Each gas is one molecule in a box, at the same cutoff. Structures were converged on r²SCAN+rVV10's own forces, to 0.03 eV/Å unless a doubt says otherwise, by our optimiser, in which a learned potential only chooses the next point. Each energy is then a single point with a search for lower electronic states, magnetic ones included. The values in HSE06-D3(BJ), rev-vdW-DF2, RPBE and ωB97M-V are such single points on r²SCAN+rVV10's structures, and not those methods' own minima or saddles. RPBE has no dispersion term, so can put a state that dispersion binds, as it does a large adsorbed molecule, far too high.", "search": "Paths were searched with the potential PET-MAD (PET-MAD-S 1.6, learned from r²SCAN without spin), with D3(BJ) added. From 45 choices of reacting atoms it relaxed 256 poses with the bonds half made, tried to climb from 40 of them to saddles, and drove the bonds from 20 other starts, and found 45 paths, repeats included. The choices were of these sorts: B goes to a terminal F of the same Hf atom; B goes to a terminal F that isn't bonded to that Hf atom; B goes to a bridging F of the same Hf atom; B goes to a bridging F that isn't bonded to that Hf atom. 3 of the lowest paths were then tried in the DFT run that gave the path that was first chosen. Each saddle has a negative curvature in DFT, and was followed down on both sides. A lower path, or another reaction altogether, may exist. Any barrier between the gas and the path's start wasn't searched for in DFT. Where a path's products lie above its saddle, it was ranked mostly by their energy in the potential. The chosen path began with the reagent's centre already on the anion, so DFT also sought the way there, by drawing that bond apart. The given path starts with the steps that it found. The potential also searched for deeper bound states, from about 30 starts in which the ligand had already passed. In r²SCAN+rVV10, none had a rise to the products over 0.1 eV above the path's largest.", "zero_point_terms": "They are harmonic, from the vibrations of 6 atoms at and around the reacting bonds, with all the others held.", "warnings": "The optimiser's points go through the program's interface for dynamics, which can warn of a trajectory's energy whenever the search jumps to an unrelated structure. A real change of electronic state at a given structure shows against its single point, and is then listed as a doubt."}, "known_errors": ["This sort missed our check against the temperatures at which chlorosilanes begin to exchange Cl for F on fluoride powders, which tests only an order. Over 14 cases, the path's highest point over the free reagent in r²SCAN+rVV10 put 16 of 22 like pairs (73%) in the measured order, where the mark was 75% and chance gives 50%. No other reagent or sort of surface was tested. Si(CH₃)₄, which doesn't react, lay above SiCl₄ on 5 of the 5 fluorides that have both values, where the mark was 5 of 6. No single step's measured barrier was found.", "A search with twice the effort and another seed led DFT to a highest saddle or a product over 0.1 eV lower in 8 of 28 repeated cases (by up to 1.19 eV), and to another sort of outcome in 3. On bare oxides alone, it found a lower one in 4 of 7. A finer k-mesh changed 14 cases' energies by 0.003 eV on average (0.4% of their mean size), and by at most 0.01.", "Molecules and crystals passed our check of the changes between like cases, against measured or tabulated enthalpies, which include the vibrations that these energies lack. r²SCAN+rVV10's mean errors, with their shares of the enthalpies' mean size, were 0.17 eV (5%) for 19 sublimations of halides, 0.10 eV (9%) for 13 gaseous dimers and adducts, 0.31 eV (33%) for 9 gas reactions that each exchange two to four F for Cl (half of it from InF₃ alone) and 0.33 eV (35%) for 4 reactions that form gaseous acetylacetonates. In the first two groups its values mostly lie above the enthalpies. On r²SCAN+rVV10's structures the four shares were 4, 8, 50 and 52% in HSE06-D3(BJ); 11, 10, 39 and 46% in rev-vdW-DF2; 43, 42, 41 and 53% in RPBE; 4, 5, 35 and 24% in ωB97M-V.", "Energies are electronic ones, extrapolated to no smearing, with no zero-point, thermal or entropy terms and no spin–orbit coupling. They hold for this slab and coverage, and the slab's size wasn't varied for this case."], "doubts": ["Some of these results are doubtful; see the notes after them."], "reacting_bonds": {"site_and_mechanism": "B goes to a terminal F of the same Hf atom", "bonds_to_form": ["Cl134–Hf112", "B133–F131"], "bonds_to_break": ["B133–Cl134"], "bonds_free_to_break_or_stay": ["F131–Hf112"]}, "outcome": "Two saddles were found on the path. The step's largest rise is from the adsorbed complex to the products apart. ", "values": [{"quantity": "barrier", "definition": "The energy of saddle 2 less that of the adsorbed complex. It's the path's largest rise from a minimum to a later saddle. The path itself starts 0.08 eV above the latter, and no barrier between those two was calculated.", "eV": {"r²SCAN+rVV10": 0.56, "HSE06-D3(BJ)": 0.63, "rev-vdW-DF2": 0.65, "RPBE": 1.07, "ωB97M-V": 0.53}, "agreement": "The slab's 4 methods with dispersion span 0.12 eV, or 21% of r²SCAN+rVV10's value.", "zero_point_term_to_add_eV": {"r²SCAN+rVV10": 0.01}}, {"quantity": "saddle's energy from the gas", "definition": "The energy of saddle 2 less that of the reactants apart. It's negative where the saddle lies below the gas's level.", "eV": {"r²SCAN+rVV10": 0.12, "HSE06-D3(BJ)": 0.12, "rev-vdW-DF2": 0.32, "RPBE": 1.4, "ωB97M-V": 0.05}, "agreement": "The slab's 4 methods with dispersion agree on the sign, and span 0.27 eV, at least twice the size of r²SCAN+rVV10's value. RPBE, without dispersion, has the same sign as r²SCAN+rVV10.", "zero_point_term_to_add_eV": {"r²SCAN+rVV10": 0.02}}, {"quantity": "reverse barrier", "definition": "The energy of saddle 2 less that of the path's end. It's the largest such rise on the way back from the path's end.", "eV": {"HSE06-D3(BJ)": 0.3, "rev-vdW-DF2": 0.22, "RPBE": 0.18, "ωB97M-V": 0.27}, "zero_point_term_to_add_eV": {"r²SCAN+rVV10": -0.02}}, {"quantity": "largest rise", "definition": "Each method's own largest rise from one state to a later one, between the reactants and the products, among the states that it calculated. In r²SCAN+rVV10 it's from the adsorbed complex to the products apart.", "eV": {"r²SCAN+rVV10": 1.12, "HSE06-D3(BJ)": 1.06, "rev-vdW-DF2": 1.03, "RPBE": 1.4, "ωB97M-V": 1.09}, "agreement": "The slab's 4 methods with dispersion span 0.09 eV, or 8% of r²SCAN+rVV10's value.", "zero_point_term_to_add_eV": {"r²SCAN+rVV10": 0.0}}, {"quantity": "adsorption energy", "definition": "The energy of the adsorbed complex less that of the reactants apart. It's negative where the gas binds, before it reacts. Only places near the reacting sites were searched.", "eV": {"r²SCAN+rVV10": -0.44, "HSE06-D3(BJ)": -0.51, "rev-vdW-DF2": -0.33, "RPBE": 0.33, "ωB97M-V": -0.48}, "agreement": "The slab's 4 methods with dispersion agree on the sign, and span 0.18 eV, or 41% of r²SCAN+rVV10's value. RPBE, without dispersion, has the opposite sign to r²SCAN+rVV10.", "zero_point_term_to_add_eV": {"r²SCAN+rVV10": 0.01}}, {"quantity": "reaction energy", "definition": "The energy of the products apart less that of the reactants apart. It's negative where the step releases energy. The surface after was relaxed from this path's end, and may not be in its lowest form.", "eV": {"r²SCAN+rVV10": 0.68, "HSE06-D3(BJ)": 0.55, "rev-vdW-DF2": 0.7, "RPBE": 1.03, "ωB97M-V": 0.61}, "agreement": "The slab's 4 methods with dispersion agree on the sign, and span 0.15 eV, or 22% of r²SCAN+rVV10's value. RPBE, without dispersion, has the same sign as r²SCAN+rVV10.", "zero_point_term_to_add_eV": {"r²SCAN+rVV10": 0.02}}, {"quantity": "reaction energy before anything leaves", "definition": "The energy of the path's end less that of the reactants apart.", "eV": {"r²SCAN+rVV10": -0.13, "HSE06-D3(BJ)": -0.18, "rev-vdW-DF2": 0.1, "RPBE": 1.23, "ωB97M-V": -0.22}, "agreement": "The slab's 4 methods with dispersion disagree on the sign, and span 0.32 eV, at least twice the size of r²SCAN+rVV10's value. RPBE, without dispersion, has the opposite sign to r²SCAN+rVV10.", "zero_point_term_to_add_eV": {"r²SCAN+rVV10": 0.04}}, {"quantity": "desorption energy of what leaves", "definition": "The energy of the products apart less that of the path's end. It includes the surface's relaxation afterwards, and no barrier to it was searched for.", "eV": {"r²SCAN+rVV10": 0.82, "HSE06-D3(BJ)": 0.73, "rev-vdW-DF2": 0.6, "RPBE": -0.19, "ωB97M-V": 0.83}, "agreement": "The slab's 4 methods with dispersion agree on the sign, and span 0.23 eV, or 28% of r²SCAN+rVV10's value. RPBE, without dispersion, has the opposite sign to r²SCAN+rVV10.", "zero_point_term_to_add_eV": {"r²SCAN+rVV10": -0.02}}, {"quantity": "reaction energy once the surface has settled", "definition": "The same equation's energy, with the surface after in the lowest form that a separate search found for the ligand on that atom. It was relaxed by DFT, at a cutoff of 570 eV throughout, and no path to it was calculated. This record's doubts don't cover that form.", "eV": {"r²SCAN+rVV10": -0.18, "rev-vdW-DF2": -0.14, "RPBE": 0.02, "HSE06-D3(BJ)": -0.26, "ωB97M-V": -0.23}, "agreement": "The slab's 4 methods with dispersion agree on the sign, and span 0.12 eV, or 67% of r²SCAN+rVV10's value."}], "rate_constants": {"about": "log₁₀ of rates in s⁻¹ over one saddle at one site, by harmonic transition-state theory. Each takes its method's energies, and r²SCAN+rVV10's quantum vibrations of the atoms that the zero-point terms cover, with those under 50 cm⁻¹ raised to that. The spread is that of the methods with dispersion. It isn't the whole error, since tunnelling, other paths, anharmonic motion and the other atoms' entropy are left out. None is given where a barrier is too low for the theory, or from a molecule that the method binds by under 3kT. They haven't been checked against measurements, and aren't rates of growth or etching.", "tables": [{"of": "From the gas over saddle 2. It's for a free site and an ideal gas at 1 Torr, and holds while adsorbed molecules mostly desorb again. None is given where they would mostly fill the site. The products lie above this saddle, so the whole step can be far slower.", "rates": [{"celsius": 150, "log10_per_second": {"r²SCAN+rVV10": -1.3, "HSE06-D3(BJ)": -1.3, "rev-vdW-DF2": -3.7, "RPBE": -16.6, "ωB97M-V": -0.4}, "spread_in_decades": 3.3}, {"celsius": 250, "log10_per_second": {"r²SCAN+rVV10": -0.8, "HSE06-D3(BJ)": -0.8, "rev-vdW-DF2": -2.8, "RPBE": -13.2, "ωB97M-V": -0.2}, "spread_in_decades": 2.6}, {"celsius": 350, "log10_per_second": {"r²SCAN+rVV10": -0.5, "HSE06-D3(BJ)": -0.5, "rev-vdW-DF2": -2.1, "RPBE": -10.9, "ωB97M-V": 0.1}, "spread_in_decades": 2.2}]}, {"of": "From the adsorbed complex over saddle 2. The molecule can desorb instead, so this doesn't rank gases by how readily they react. The products lie above this saddle, so the whole step can be far slower.", "rates": [{"celsius": 150, "log10_per_second": {"r²SCAN+rVV10": 4.9, "HSE06-D3(BJ)": 4.0, "rev-vdW-DF2": 3.8, "RPBE": null, "ωB97M-V": 5.2}, "spread_in_decades": 1.4}, {"celsius": 250, "log10_per_second": {"r²SCAN+rVV10": 6.1, "HSE06-D3(BJ)": 5.5, "rev-vdW-DF2": 5.3, "RPBE": null, "ωB97M-V": 6.4}, "spread_in_decades": 1.1}, {"celsius": 350, "log10_per_second": {"r²SCAN+rVV10": 7.0, "HSE06-D3(BJ)": 6.4, "rev-vdW-DF2": 6.3, "RPBE": null, "ωB97M-V": 7.2}, "spread_in_decades": 0.9}]}, {"of": "Backwards from the path's end over saddle 2. The molecule can desorb instead, so this doesn't rank gases by how readily they react.", "rates": [{"celsius": 150, "log10_per_second": {"r²SCAN+rVV10": 9.6, "HSE06-D3(BJ)": 9.1, "rev-vdW-DF2": 10.0, "RPBE": null, "ωB97M-V": 9.4}, "spread_in_decades": 0.9}, {"celsius": 250, "log10_per_second": {"r²SCAN+rVV10": 10.2, "HSE06-D3(BJ)": 9.8, "rev-vdW-DF2": 10.5, "RPBE": null, "ωB97M-V": 10.0}, "spread_in_decades": 0.7}, {"celsius": 350, "log10_per_second": {"r²SCAN+rVV10": 10.6, "HSE06-D3(BJ)": 10.2, "rev-vdW-DF2": 10.8, "RPBE": null, "ωB97M-V": 10.4}, "spread_in_decades": 0.6}]}]}, "states": {"about": "All of these are r²SCAN+rVV10's, unless a key names another method. An atom's number is its place in the cell, and a bonded neighbour is any atom within about 1.3 times the sum of the covalent radii, which at a saddle can be a mere contact. Energies count from the surface before the step, with any arriving gas far away. An imaginary wavenumber is from DFT's curvature along a direction that the optimiser's model gave, so its size is a lower limit. Stiff vibrations are the harmonic ones above 1300 cm⁻¹, of the atoms around the reacting bonds alone. A slab's gap and edges are those of the whole thin slab at its k-points, surface states and underside included, so they aren't the material's own. Where a molecule has no bound empty level, its LUMO is a state of its box. The dipole is the whole cell's, and is positive where its positive end is on top.", "in_order": [{"state": "the surface before the step", "is": "a minimum", "lengths_Å": {"F131–Hf112": 1.89}, "bonded_neighbours_Å": {"Hf112": "F131 1.89, F102 2.18, F119 2.21, F122 2.32, F116 2.42, O109 2.02, O89 2.15, O86 2.17", "F131": "Hf112 1.89"}, "bader_charges_e": {"Hf112": 2.82, "F131": -0.67}, "gap_eV": {"r²SCAN+rVV10": 5.26, "HSE06-D3(BJ)": 6.45}, "band_edges_from_the_vacuum_eV": {"r²SCAN+rVV10": {"highest_filled": -9.73, "lowest_empty": -4.48}, "HSE06-D3(BJ)": {"highest_filled": -10.62, "lowest_empty": -4.17}}, "dipole_e_Å": 0.02}, {"state": "the arriving gas", "is": "a molecule of BCl₃", "lengths_Å": {"B133–Cl134": 1.74}, "bonded_neighbours_Å": {"B133": "Cl134 1.74, Cl135 1.74, Cl136 1.74", "Cl134": "B133 1.74"}, "bader_charges_e": {"B133": 2.12, "Cl134": -0.71}, "homo_lumo_gap_eV": {"r²SCAN+rVV10": 5.6, "HSE06-D3(BJ)": 6.52}}, {"state": "the adsorbed complex", "is": "a minimum off the path, the lowest that was found with the gas whole, which may lie at another site", "energy_eV": -0.44, "lengths_Å": {"B133–Cl134": 1.74, "Cl135–Hf104": 3.65, "B133–F127": 2.69}, "bonded_neighbours_Å": {"Hf104": "O109 1.96, O83 1.98, O91 2.24, F125 2.02, F117 2.05, F94 2.14, F101 2.34", "F127": "Hf107 1.90", "B133": "Cl136 1.73, Cl134 1.74, Cl135 1.76", "Cl134": "B133 1.74", "Cl135": "B133 1.76"}, "bader_charges_e": {"Hf104": 2.78, "F127": -0.7, "B133": 2.13, "Cl134": -0.69, "Cl135": -0.7, "sum over the atoms from the gas": 0.04}, "gap_eV": {"r²SCAN+rVV10": 3.83, "HSE06-D3(BJ)": 4.82}, "dipole_e_Å": 0.11}, {"state": "the path's start", "is": "a minimum", "energy_eV": -0.36, "lengths_Å": {"Cl134–Hf112": 4.05, "B133–F131": 2.81, "B133–Cl134": 1.75, "F131–Hf112": 1.9}}, {"state": "saddle 1", "is": "a saddle", "energy_eV": -0.12, "lengths_Å": {"Cl134–Hf112": 3.35, "B133–F131": 1.72, "B133–Cl134": 1.83, "F131–Hf112": 2.01}, "angles_deg": {"B133–Cl134–Hf112": 75, "F131–Hf112–Cl134": 54, "Cl134–B133–F131": 100, "Hf112–F131–B133": 130}, "imaginary_wavenumber_per_cm": 84, "bonded_neighbours_Å": {"Hf112": "O109 2.00, O89 2.11, O86 2.13, F131 2.01, F119 2.18, F102 2.19, F122 2.25, F116 2.47", "F131": "B133 1.72, Hf112 2.01", "B133": "F131 1.72, Cl136 1.77, Cl135 1.78, Cl134 1.83", "Cl134": "B133 1.83"}, "bader_charges_e": {"Hf112": 2.84, "F131": -0.76, "B133": 2.16, "Cl134": -0.71}, "gap_eV": {"r²SCAN+rVV10": 2.92, "HSE06-D3(BJ)": 3.9}, "dipole_e_Å": -0.35}, {"state": "intermediate 1", "is": "a minimum", "energy_eV": -0.16, "lengths_Å": {"Cl134–Hf112": 2.83, "B133–F131": 1.53, "B133–Cl134": 1.92, "F131–Hf112": 2.12}}, {"state": "saddle 2", "is": "a saddle", "energy_eV": 0.12, "lengths_Å": {"Cl134–Hf112": 2.66, "B133–F131": 1.41, "B133–Cl134": 2.45, "F131–Hf112": 2.24}, "angles_deg": {"B133–Cl134–Hf112": 79, "F131–Hf112–Cl134": 68, "Cl134–B133–F131": 87, "Hf112–F131–B133": 126}, "imaginary_wavenumber_per_cm": 150, "bonded_neighbours_Å": {"Hf112": "O109 2.01, O89 2.13, O86 2.14, F119 2.17, F102 2.21, F122 2.23, F131 2.24, F116 2.55, Cl134 2.66", "F131": "B133 1.41, Hf112 2.24", "B133": "F131 1.41, Cl136 1.73, Cl135 1.74", "Cl134": "Hf112 2.66, Hf104 3.13"}, "bader_charges_e": {"Hf112": 2.8, "F131": -0.85, "B133": 2.22, "Cl134": -0.62}, "gap_eV": {"r²SCAN+rVV10": 4.1, "HSE06-D3(BJ)": 5.12}, "dipole_e_Å": 0.21, "other_bonds_since_the_reactants": "Hf104–Cl134 formed"}, {"state": "the path's end", "is": "a minimum", "energy_eV": -0.13, "lengths_Å": {"Cl134–Hf112": 2.67, "B133–F131": 1.37, "B133–Cl134": 3.97, "F131–Hf112": 2.32}, "bonded_neighbours_Å": {"Hf112": "O109 2.03, O86 2.10, O89 2.11, F119 2.19, F122 2.20, F102 2.24, F131 2.32, F116 2.53, Cl134 2.67", "F131": "B133 1.37, Hf112 2.32", "B133": "F131 1.37, Cl136 1.71, Cl135 1.72", "Cl134": "Hf104 2.62, Hf112 2.67"}, "bader_charges_e": {"Hf112": 2.8, "F131": -0.85, "B133": 2.27, "Cl134": -0.63}, "gap_eV": {"r²SCAN+rVV10": 4.59, "HSE06-D3(BJ)": 5.65}, "dipole_e_Å": 0.39, "other_bonds_since_the_reactants": "Hf104–Cl134 formed, and Hf108–F126 parted"}, {"state": "the surface after the step", "is": "a minimum", "lengths_Å": {"Cl134–Hf112": 2.6}, "bonded_neighbours_Å": {"Hf112": "O109 2.02, O86 2.06, O89 2.08, F119 2.19, F122 2.24, F102 2.24, F116 2.46, Cl134 2.60", "Cl134": "Hf112 2.60, Hf104 2.71"}, "bader_charges_e": {"Hf112": 2.77, "Cl134": -0.63}, "gap_eV": {"r²SCAN+rVV10": 4.58, "HSE06-D3(BJ)": 5.66}, "band_edges_from_the_vacuum_eV": {"r²SCAN+rVV10": {"highest_filled": -9.0, "lowest_empty": -4.42}, "HSE06-D3(BJ)": {"highest_filled": -9.73, "lowest_empty": -4.07}}, "dipole_e_Å": 0.12, "other_bonds_since_the_reactants": "Hf104–Cl134 formed, and Hf108–F126 parted"}, {"state": "the leaving gas", "is": "a molecule of BCl₂F", "lengths_Å": {"B133–F131": 1.31}, "stiff_vibrations_per_cm": [1322], "bonded_neighbours_Å": {"F131": "B133 1.31", "B133": "F131 1.31, Cl135 1.74, Cl136 1.74"}, "bader_charges_e": {"F131": -0.84, "B133": 2.27}, "homo_lumo_gap_eV": {"r²SCAN+rVV10": 6.59, "HSE06-D3(BJ)": 7.53}}]}, "structures": {"about": "Positions in Å of the reacting groups and the atoms that hold them, with the vacuum along +z. The minima and saddles are r²SCAN+rVV10's. The slab is periodic in its plane, so two bonded atoms may be printed a cell apart.", "the path's start": "Hf104 -1.82 -0.40 14.58; Hf112 -1.41 3.30 15.02; F131 -1.10 3.84 16.81; B133 -1.80 2.44 19.15; Cl134 -1.49 0.93 18.31; Cl135 -3.40 3.11 19.15; Cl136 -0.51 3.20 20.02", "saddle 1": "Hf104 -1.83 -0.41 14.57; Hf112 -1.42 3.27 15.01; F131 -0.94 4.07 16.79; B133 -1.29 3.51 18.38; Cl134 -1.79 1.79 18.00; Cl135 -2.62 4.59 18.86; Cl136 0.26 3.68 19.21", "saddle 2": "Hf104 -1.85 -0.36 14.62; Hf112 -1.44 3.19 15.03; F131 -0.92 4.19 16.96; B133 -1.04 3.61 18.24; Cl134 -1.66 1.54 17.10; Cl135 -2.51 4.02 19.08; Cl136 0.44 3.21 19.03", "the path's end": "Hf104 -1.87 -0.31 14.71; Hf112 -1.46 3.18 14.98; F131 -1.01 4.15 17.04; B133 -1.11 4.95 18.14; Cl134 -1.54 1.23 16.81; Cl135 -2.66 5.60 18.51; Cl136 0.29 5.10 19.13"}, "notes_on_the_results": {"doubts": ["By the surface after the step, Hf108–F126 parted too. The equation doesn't show that, and the energies include it.", "Another proposed path, which might be lower, came to nothing in DFT. What stays took another site.", "This path leaves the surface 0.86 eV above its lowest form, so its reaction energy, and any rise to its products, overstate what the exchange has to cost."]}, "run_times": ["search for a molecule's low forms with the learned potential OrbMol-v2, 2 runs (4 atoms): 10 to 11 s each on 8 vCPUs (AMD EPYC).", "search for the step's paths with the learned potential PET-MAD and D3(BJ) (136 atoms): 10,850 s on 16 vCPUs (AMD EPYC).", "r²SCAN+rVV10 relaxation, with the learned potential PET-MAD choosing the steps, 15 runs (132 to 136 atoms): 49 to 187 s each on 16 vCPUs (AMD EPYC, Intel Xeon 6975P-C).", "r²SCAN+rVV10 single point, with a search for lower electronic states, 23 runs (132 to 136 atoms): 105 to 321 s each on 16 vCPUs (AMD EPYC, AMD EPYC 9755, Intel Xeon, Intel Xeon 6975P-C, Intel Xeon Platinum 8488C).", "r²SCAN+rVV10 relaxation of a molecule in the DFT code, with the learned potential PET-MAD choosing the steps, 3 runs (4 atoms): 17 to 38 s each on 8 vCPUs (AMD EPYC).", "r²SCAN+rVV10 single point of a molecule in the DFT code, with a search for lower electronic states, 5 runs (4 atoms): 17 to 38 s each on 8 vCPUs (AMD EPYC).", "r²SCAN+rVV10 search for saddles and their ends in the DFT code, with the learned potential PET-MAD choosing the steps, 2 runs (136 atoms): 1,494 to 7,914 s each on 16 vCPUs (AMD EPYC 9755, Intel Xeon).", "rev-vdW-DF2 single point of a molecule in the DFT code, with a search for lower electronic states, 4 runs (4 atoms): 12 to 36 s each on 8 vCPUs (AMD EPYC).", "RPBE single point of a molecule in the DFT code, with a search for lower electronic states, 4 runs (4 atoms): 7 to 18 s each on 8 vCPUs (AMD EPYC).", "HSE06-D3(BJ) single point of a molecule in the DFT code, with a search for lower electronic states, 4 runs (4 atoms): 13 to 36 s each on 8 vCPUs (AMD EPYC).", "ωB97M-V single point of a molecule in the DFT code, with a search for lower electronic states, 4 runs (4 atoms): 33 to 93 s each on 8 vCPUs (AMD EPYC).", "rev-vdW-DF2 single point, with a search for lower electronic states, 3 runs (132 atoms): 56 to 74 s each on 16 vCPUs (AMD EPYC).", "RPBE single point, with a search for lower electronic states, 3 runs (132 atoms): 46 to 64 s each on 16 vCPUs (AMD EPYC).", "HSE06-D3(BJ) single point, with a search for lower electronic states, 2 runs (132 atoms): 24 to 28 s each on one H200.", "ωB97M-V single point, with a search for lower electronic states, 2 runs (132 atoms): 51 to 54 s each on one H200.", "rev-vdW-DF2 single points on 4 structures in the DFT code, with a search for lower electronic states, 2 runs (136 atoms): 407 to 416 s each on 16 vCPUs (AMD EPYC, Intel Xeon 6975P-C).", "RPBE single points on 4 structures in the DFT code, with a search for lower electronic states, 2 runs (136 atoms): 320 to 325 s each on 16 vCPUs (Intel Xeon, Intel Xeon 6975P-C).", "HSE06-D3(BJ) single points on 4 structures in the DFT code, with a search for lower electronic states, 2 runs (136 atoms): 86 to 107 s each on one H100.", "ωB97M-V single points on 4 structures in the DFT code, with a search for lower electronic states, 2 runs (136 atoms): 227 to 230 s each on one H100.", "r²SCAN+rVV10 force constants by finite differences in the DFT code, 11 runs (132 to 136 atoms): 227 to 1,515 s each on 16 vCPUs (AMD EPYC, AMD EPYC 9755, Intel Xeon, Intel Xeon 6975P-C).", "r²SCAN+rVV10 force constants by finite differences in the DFT code, 2 runs (4 atoms): 57 to 105 s each on 8 vCPUs (AMD EPYC).", "search for bound states with the learned potential PET-MAD and D3(BJ), 2 runs (136 atoms): 322 to 425 s each on 16 vCPUs (AMD EPYC, Intel Xeon).", "r²SCAN+rVV10 search for a saddle and its ends in the DFT code, with the learned potential PET-MAD choosing the steps (136 atoms): 1,121 s on 16 vCPUs (AMD EPYC 9755).", "search for low forms with the learned potential PET-MAD and D3(BJ) (132 atoms): 1,632 s on 16 vCPUs (AMD EPYC).", "HSE06-D3(BJ) single point, with a search for lower electronic states (132 atoms): 23 s on one H100.", "ωB97M-V single point, with a search for lower electronic states (132 atoms): 61 s on one H100.", "r²SCAN+rVV10 relaxation of a molecule in the DFT code, with the learned potential OrbMol-v2 choosing the steps, 2 runs (4 atoms): 14 to 22 s each on 16 vCPUs (AMD EPYC)."]}